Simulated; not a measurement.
{"formula": "CaP6N12H4", "space_group": "Cmce", "property": "dielectric response", "method": {"name": "r²SCAN perturbation theory, at 0 K", "program": "dft"}, "notes": ["Harmonic stretches of bonds to H lie several per cent above the real ones.", "Any group that turns in the real crystal, and would add to the static permittivity, is held here in one orientation.", "The indices and the reflectance, at normal incidence, hold well below the gap and above the vibrations, and the polarisability is by Clausius and Mossotti's relation. A single permittivity is a mean over directions, and the single index and the reflectance follow from the mean electronic permittivity. The principal indices are listed lowest first, and the birefringence is their spread.", "Tensors have x along a and y in the plane of a and b, and a Born tensor is that of the atom at its site's listed position, with a row for each direction of the field. An element's sites are numbered in the structure's order.", "The listed frequencies are harmonic, at Γ and transverse, with each degenerate set given once. Stability away from Γ wasn't calculated.", "The remaining notes are on the crystal's structure and ground state.", "The gap in r²SCAN is typically 20 to 30% too narrow, by our tests."], "values": {"static_permittivity": 8.26, "electronic_permittivity": 3.7, "ionic_permittivity": 4.57, "refractive_index": 1.92, "principal_refractive_indices": [1.886, 1.926, 1.956], "birefringence": 0.07, "reflectance_below_the_gap": 0.1, "electronic_polarisability_Å3_per_formula_unit": 26.7, "static_permittivity_tensor": [[7.33, 0, 0], [0, 10.1, 0], [0, 0, 7.33]], "electronic_permittivity_tensor": [[3.71, 0, 0], [0, 3.83, 0], [0, 0, 3.56]], "born_charges_e": [{"site": "Ca", "mean": 2.67, "tensor": [[2.39, 0, 0], [0, 2.42, 0], [0, 0.01, 3.21]]}, {"site": "P1", "mean": 3.82, "tensor": [[3.1, 0, 0], [0, 4.37, 0.59], [0, -0.68, 3.98]]}, {"site": "P2", "mean": 3.77, "tensor": [[4.11, 0.55, -0.47], [-0.55, 4.05, -0.14], [-0.02, -0.07, 3.16]]}, {"site": "N1", "mean": -2.33, "tensor": [[-3.52, 0, 0], [0, -1.8, -0.31], [0, -0.3, -1.67]]}, {"site": "N2", "mean": -2.44, "tensor": [[-1.55, 0, 0], [0, -3.5, -1.14], [0, -1.01, -2.27]]}, {"site": "N3", "mean": -1.94, "tensor": [[-1.98, 0.22, -0.71], [0.12, -1.36, 0.1], [-0.53, 0.19, -2.49]]}, {"site": "N4", "mean": -2.46, "tensor": [[-2.38, 0.89, -0.29], [0.84, -3.29, -0.16], [-0.32, -0.2, -1.71]]}, {"site": "H", "mean": 0.44, "tensor": [[0.64, 0.02, 0.14], [0.07, 0.47, 0.1], [0.16, 0.06, 0.21]]}], "infrared_active_frequencies_cm-1": [83, 114, 153, 167, 174, 174, 200, 240, 261, 277, 283, 337, 338, 362, 368, 382, 412, 415, 422, 426, 442, 449, 500, 556, 563, 578, 594, 661, 663, 710, 729, 777, 798, 820, 832, 843, 861, 870, 910, 940, 1027, 1090, 1090, 1108, 1137, 1165, 1241, 1294, 1352, 1371, 3401, 3407, 3410], "permittivity_that_each_adds": [0.01, 0.0, 0.05, 0.38, 0.0, 0.56, 0.02, 0.57, 0.02, 0.02, 0.0, 0.16, 0.01, 0.28, 0.09, 0.05, 0.01, 0.18, 0.04, 0.01, 0.09, 0.0, 0.16, 0.02, 0.12, 0.13, 0.13, 0.02, 0.09, 0.07, 0.01, 0.01, 0.16, 0.0, 0.08, 0.03, 0.02, 0.03, 0.11, 0.13, 0.01, 0.0, 0.24, 0.23, 0.12, 0.0, 0.01, 0.02, 0.04, 0.0, 0.01, 0.0, 0.0], "other_optical_frequencies_cm-1": [57, 59, 84, 105, 115, 118, 152, 172, 188, 198, 200, 204, 265, 266, 270, 287, 339, 341, 367, 369, 371, 371, 388, 403, 408, 421, 423, 428, 430, 440, 445, 448, 455, 501, 559, 565, 580, 583, 584, 613, 660, 663, 683, 683, 721, 729, 775, 775, 776, 820, 832, 837, 843, 843, 850, 879, 880, 910, 913, 914, 1013, 1027, 1090, 1090, 1107, 1107, 1108, 1137, 1162, 1163, 1165, 1249, 1294, 1318, 1318, 1372, 1384, 3401, 3401, 3401, 3407, 3413], "highest_polar_longitudinal_frequency_cm-1": 3418}, "structure": {"cell": {"a": 8.618, "b": 4.91, "c": 22.331}, "sites": [["Ca", "4a", 0, 0, 0], ["P", "8f", 0, 0.0816, 0.2869], ["P", "16g", 0.164, 0.0051, 0.5936], ["N", "8f", 0, 0.0998, 0.4311], ["N", "8f", 0, 0.0968, 0.7725], ["N", "16g", 0.1501, 0.009, 0.3307], ["N", "16g", 0.1946, 0.185, 0.0728], ["H", "16g", 0.2548, 0.001, 0.6904]], "relaxed_in": "r²SCAN", "starting_structure": "a calculated one from the Materials Project"}, "ground_state": {"method": "r²SCAN", "program": "dft", "energy_above_hull_meV_per_atom": 0, "magnetic_order": "none"}, "notes_on_the_results": {"notes": ["Of the 4.57 that the ions add to the mean permittivity, 0.57 comes from the vibration at 240 cm⁻¹ (kinetic energy 81% Ca and 13% N), 0.56 from that at 174 cm⁻¹ (77% Ca and 15% N) and 0.38 from that at 167 cm⁻¹ (71% Ca, 17% N and 11% P). The polar vibrations' mean frequency, weighted by what each adds and taken over inverse squares, is 291 cm⁻¹. That leaves out those under 167 cm⁻¹, which together add only 0.06.", "The lowest optical vibration's kinetic energy is 51% P and 47% N, and the highest one's 93% H.", "The structure's symmetry forbids piezoelectricity."], "on_the_method": {"known_error": "In our tests against measurements, in r²SCAN, electronic permittivities of main-group and closed-shell compounds were typically 4% too high (65 crystals), and static ones under 20 were 4% off (85, mostly measured at room temperature), but no tested crystal was molecular or hydrogen-bonded."}}, "run_times": {"this_property": ["r²SCAN DFPT Γ-point phonons, permittivity and Born charges with their ground state (46 atoms, 25 k-points, further k-points of its own for the field's response): 3.0 min on 16 vCPUs (Intel Xeon)."]}}